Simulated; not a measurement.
{"formula": "MgTi2O4", "space_group": "Imma", "property": "magnetic ground state among collinear orders", "method": {"name": "r²SCAN+U (U = 1.4 eV on Ti)", "program": "dft", "known_error": "On oxides and halides with a U in our tests, it told rightly whether a magnet has a net moment or is an antiferromagnet in 158 of 184, missed measured ordered moments by 0.3 μB on average, and gave an order to 10 of 11 that really have none. Its competing phases and elements may have used any of our builds. Put on one zero, their energies agreed within 0.13 meV per atom in nine of ten, but about one magnetic run in fifty ended in another state."}, "notes": ["The moments are spins alone, and a site's is that within a sphere whose radius is about 0.4 of its atom's shortest bond.", "A label such as Ti1 counts that element's sites, in the structure's order.", "A U can give moments to a compound with one d electron that really has none, as it does the metal SrVO₃, and VO₂, whose ions really pair."], "caution": "Some of these results are doubtful; see the notes after them.", "values": {"magnetic_order": "antiferromagnetic", "kind_of_order_is_decided_in_this_method": true, "net_moment_μB_per_formula_unit": 0.0, "site_moments_μB": {"Ti1": [0.64, -0.64], "Ti2": [0.68, -0.68]}, "list_of_orders": [{"order": "the ground state's order (spins opposed in all of the Ti1–Ti1 pairs at 3.01 Å, half of the Ti1–Ti2 pairs at 3.53 Å, all of the Ti2–Ti2 pairs at 3.64 Å and all at 3.76 Å)", "energy_meV_per_magnetic_atom": -30}, {"order": "spins opposed in all of the Ti1–Ti1 pairs at 3.01 Å, half of the Ti1–Ti2 pairs at 3.53 Å, none of the Ti2–Ti2 pairs at 3.64 Å and all at 3.76 Å", "energy_meV_per_magnetic_atom": -29}, {"order": "spins opposed in all of the Ti1–Ti1 pairs at 3.01 Å, half of the Ti1–Ti2 pairs at 3.53 Å, half of the Ti2–Ti2 pairs at 3.64 Å and none at 3.76 Å", "energy_meV_per_magnetic_atom": -29}, {"order": "parallel spins", "energy_meV_per_magnetic_atom": 0}]}, "structure": {"cell": {"a": 5.938, "b": 6.004, "c": 8.706}, "sites": [["Mg", "4a", 0, 0, 0], ["Ti", "4c", 0.25, 0.25, 0.25], ["Ti", "4e", 0, 0.25, 0.6215], ["O", "8h", 0, 0.0031, 0.2389], ["O", "8i", 0.2435, 0.25, 0.0207]], "relaxed_in": "r²SCAN+U (U = 1.4 eV on Ti)", "starting_structure": "a calculated one from the Materials Project"}, "ground_state": {"method": "r²SCAN+U", "program": "dft", "energy_above_hull_meV_per_atom": 60}, "notes_on_the_results": {"notes": ["By their coarse meshes of k-points, the list's energies can be several meV off.", "The crystal lies 60 meV per atom above another structure of this formula, one from the Materials Project in space group P4_1.", "Spins are opposed in all of the Ti1–Ti1 pairs at 2.97 Å and in half of the Ti1–Ti2 pairs at 3.53 Å. The spins form (110) layers 1.1 Å apart, two up and two down.", "This is the lowest state found from 13 collinear starts. The list's distances and energies, per Ti, are from rougher runs with fewer k-points, on the structure relaxed from parallel spins. With the two compared states relaxed and with the full k-points, this state lies 39 meV per Ti below parallel spins. The list leaves out further states, from −27 up.", "The electrons with a U may settle in several states, and this is the lowest that a search found in this cell."]}}